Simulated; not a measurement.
{"formula": "HoMnO3", "space_group": "P6_3cm", "property": "the elastic constants, and the bulk, shear and Young's moduli, in a hybrid", "method": {"name": "small strains in a hybrid, starting from the crystal as relaxed in r²SCANh", "program": "dft", "run_in": "r²SCANh", "as_run": ["The DFT code strained the relaxed crystal in r²SCANh. Its stresses aren't corrected for its coarse k-mesh, since we make no such correction for a magnetic insulator."], "in_general": "The crystal is strained slightly along each independent direction, in the hybrid that relaxed it and its own magnetic order. Each cell's atoms are relaxed on a coarse k-mesh, and r²SCAN's change of stress on a fine one corrects for that, except in a magnetic or correlated insulator, or where a strain nearly closes r²SCAN's gap. The moduli are Hill's means at 0 K. The DFT code relaxes the crystal and each strained cell's atoms, and gives the stresses. Our own scripts combine them and fit the constants.", "caveats": ["Our PAW files hold the 4f electrons of Ho in the core, as those of a trivalent ion, so its 4f moments and levels are left out unless a method treats that shell by name."]}, "notes": ["The DFT code strained the relaxed crystal in r²SCANh. Its stresses aren't corrected for its coarse k-mesh, since we make no such correction for a magnetic insulator."], "values": {"bulk_modulus_in_GPa": 179, "shear_modulus_in_GPa": 82, "Young's_modulus_in_GPa": 214}, "structure": {"cell": {"a": 6.077, "c": 11.377}, "sites": [["Ho", "2a", 0, 0, 0], ["Ho", "4b", "1/3", "2/3", 0.0458], ["Mn", "6c", 0.3337, 0, 0.2762], ["O", "2a", 0, 0, 0.2999], ["O", "4b", "1/3", "2/3", 0.2562], ["O", "6c", 0.3054, 0, 0.113], ["O", "6c", 0.3606, 0, 0.4391]], "relaxed_in": "r²SCANh", "starting_structure": "a measured one from the Crystallography Open Database"}, "notes_on_the_results": {"notes": ["Elastic constants in GPa (atoms relaxed under strains of about 1%, x along a and y in the plane of a and b, averaged over magnetic domains): C₁₁ = 245, C₁₂ = 122, C₁₃ = 138, C₃₃ = 355, C₄₄ = 108.", "A polycrystal, by Hill's mean: bulk modulus 179 GPa, shear modulus 82.4 GPa, Young's modulus 214 GPa, Poisson's ratio 0.30."], "on_the_method": {"caveats": ["Its ground state is ferrimagnetic by opposed spins, unequal in size or number, on sites that are all alike in the starting structure."]}}, "run_times": {"this_calculation": ["r²SCANh relaxation in a fixed cell for the elastic constants, 7 runs (30 atoms, 18 k-points, spin-polarised): from 13 min (3 steps) to 62 min (12 steps) on 16 vCPUs, summing to 4.2 h."]}}